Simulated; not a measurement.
{"title": "The residual resistivity of Mo (bcc) with Ti on sites of Mo, 12.0 for each 100 of all its sites", "composition, at.%": {"Mo": 88.0, "Ti": 12.0}, "the perfect crystal": "Mo (bcc), Im-3m (229)", "series": ["The residual resistivity of Mo (bcc) with Ti on sites of Mo", "The residual resistivity of Mo (bcc) with defects, about 12 for each 100 of all the crystal's sites", "The residual resistivity of metals with Ti on sites of the host, about 12 for each 100 of all the crystal's sites"], "method": "The Kubo–Greenwood formula, summed by our own script on the levels and velocities of plane-wave PAW DFT in VASP 6.6.1, in r²SCAN, PBEsol and LDA, all on structures that PBEsol relaxed at 400 eV on 2×2×2 k-points. Each method has one self-consistent run on each cell, on 8 other inequivalent k-points, at 400 eV, with a Gaussian smearing of 0.1 eV and the PBE PAW datasets Ti_pv and Mo. The runs have no spin, and no moments were tried. A periodic cell conducts perfectly by itself, so each one's conductivity, as a mean over directions, was summed with an added scattering rate η of 0.1 to 0.5 eV (a Lorentzian's half width), and fitted to 1/(ρ + aη) + cη. The result is the cells' mean ρ, and the extrapolation is our own. The atoms are at rest, so it leaves out phonons, as well as grain boundaries, surfaces, spin–orbit coupling and localisation beyond the cell.", "structures found by": "Three supercells of different shapes each had 200 Mo sites. In each, 24 random Mo atoms were replaced by Ti. Each cell was shaken and relaxed on the learned potential PET-MAD, and PBEsol then relaxed its atoms and its cell. The disorder is frozen in, and wasn't annealed. We didn't calculate whether the crystal would hold so much, or would hold it in this form, so a real film may instead have other defects, clusters or a second phase.", "our tests": "We compared about 680 of our results with about 3 defects for each 100 sites, in PBEsol, with the dilute limit by another method and program, which they needn't match exactly. In hosts with ample carriers, about 530 defects with no spin gave a median of 0.99 times that limit, with four fifths between 0.78 and 1.22 times, and all between 0.3 and 2.5. Another 70 weak scatterers, whose limit is under 5 µΩ·cm, gave 0.8 to 2.3 times, and 34 that were run with spin 0.2 to 1.9. In semimetals and other hosts with few carriers, 46 gave 0.1 to 3.3 times. That leaves out the cases that we call unresolved and ten whose guests lay in another place, and no larger amount was compared. The functionals share these errors, so their spread is no bound on them.", "lab check": "This method narrowly passed its lab check on crystals. r²SCAN (or PBEsol, for three with moments) was off by a factor of 1.32 on average, where our limit for passing is 1.35, against the measured residual resistivities of 21 crystals with 2 to 26% of vacancies or solutes. It gave 0.6 to 1.3 times the measured value, but 3.5 times for one nitride whose perfect crystal is unstable. It put in the right order all ten pairs that differ only in amount, and whose measured values differ by over 20%. None had interstitials or exchanged atoms, and none was of NiAl, TiN, Ru, Mo, Rh or Ir.", "doubts": ["Some of these results are doubtful; see the notes after them."], "results": {"r²SCAN": {"the residual resistivity, in µΩ·cm": 9.8, "the same from each cell alone, µΩ·cm": [8.2, 9.9, 11.2], "the same from η of 0.2 to 0.6 eV, µΩ·cm": 11.7, "the same for the perfect crystal, which should give zero, µΩ·cm": 0.1, "states at the Fermi level, per eV and atom": 0.5, "the perfect crystal's states there": 0.52}, "PBEsol": {"the residual resistivity, in µΩ·cm": 9.1, "the same from each cell alone, µΩ·cm": [7.7, 9.0, 10.5], "the same from η of 0.2 to 0.6 eV, µΩ·cm": 10.9, "the same for the perfect crystal, which should give zero, µΩ·cm": 0.1, "states at the Fermi level, per eV and atom": 0.53, "the perfect crystal's states there": 0.57}, "LDA": {"the residual resistivity, in µΩ·cm": 8.7, "the same from each cell alone, µΩ·cm": [7.6, 8.7, 9.9], "the same from η of 0.2 to 0.6 eV, µΩ·cm": 10.4, "the same for the perfect crystal, which should give zero, µΩ·cm": 0.1, "states at the Fermi level, per eV and atom": 0.54, "the perfect crystal's states there": 0.57}}, "the methods' range, as % of their mean": 12, "the resistivity over the number of defects for each 100 of all the sites, µΩ·cm": {"r²SCAN": 0.82, "PBEsol": 0.76, "LDA": 0.72}, "each element's rough share of the states at the Fermi level within the atoms' spheres, in r²SCAN, %": {"Mo": 87, "Ti": 13}, "the relaxed cells, in PBEsol": {"density, g/cm³": 9.85, "the perfect crystal's density, g/cm³": 10.5, "swelling over the perfect crystal with as many sites, % by volume (unsure by 0.5 points or more)": -0.1, "the largest principal strain of any cell against the perfect crystal, at equal volumes, % (unsure by up to 2 points)": 0.1, "rms move of the atoms from their sites, Å": 0.02, "shortest and typical distance from an atom of the first element to the nearest of the second, Å": {"Ti–Ti": [2.73, 2.91], "Ti–Mo": [2.67, 2.69], "Mo–Mo": [2.65, 2.68]}}, "the first cell": {"vectors, Å": [[-3.12, -6.239, -12.478], [3.123, -12.481, 6.24], [-14.047, -1.558, 4.68]], "atoms, Å": [["Ti", -1.59, -14.05, -7.81], ["Ti", -12.51, -12.48, -6.24], ["Ti", -12.49, -18.72, -0.03], ["Ti", -9.37, -15.6, -3.13], ["Ti", -14.03, -14.02, -1.52], ["Ti", -9.36, -9.36, -6.25], ["Ti", -1.57, -7.82, -7.82], ["Ti", 0.01, -12.48, -3.12], ["Ti", -6.24, -15.61, 3.12], ["Ti", 0.0, -12.48, -0.02], ["Ti", -14.04, -7.76, -1.57], ["Ti", -12.46, -9.35, 0.03], ["Ti", -3.13, -6.25, -3.11], ["Ti", -3.12, -12.48, 3.13], ["Ti", -12.49, -9.33, 3.09], ["Ti", -10.91, -10.94, 4.69], ["Ti", -3.12, -6.24, -0.02], ["Ti", -6.24, -12.47, 6.24], ["Ti", -9.35, -6.24, 3.14], ["Ti", -6.26, -6.24, 3.12], ["Ti", -1.56, -1.55, -1.56], ["Ti", -9.36, -12.48, 9.38], ["Ti", -6.24, -9.38, 6.26], ["Ti", -1.55, -7.8, 4.68], ["Mo", -9.37, -18.71, -3.12], ["Mo", -7.76, -17.17, -4.67], ["Mo", -6.26, -15.6, -6.24], ["Mo", -6.24, -18.72, -3.13], ["Mo", -4.65, -17.16, -4.68], ["Mo", -3.13, -15.62, -6.22], ["Mo", -1.54, -17.17, -4.68], ["Mo", -14.05, -14.04, -4.65], ["Mo", -14.06, -17.13, -1.56], ["Mo", -12.48, -15.61, -3.12], ["Mo", -10.93, -14.02, -4.67], ["Mo", -9.39, -12.49, -6.25], ["Mo", -7.78, -10.92, -7.8], ["Mo", -6.24, -9.36, -9.35], ["Mo", -4.68, -7.8, -10.94], ["Mo", -10.91, -17.15, -1.54], ["Mo", -7.79, -14.02, -4.67], ["Mo", -6.25, -12.48, -6.23], ["Mo", -4.68, -10.93, -7.79], ["Mo", -3.13, -9.37, -9.36], ["Mo", -7.79, -17.16, -1.55], ["Mo", -6.25, -15.6, -3.12], ["Mo", -4.68, -14.04, -4.7], ["Mo", -3.11, -12.47, -6.22], ["Mo", -1.56, -10.91, -7.81], ["Mo", -4.67, -17.16, -1.56], ["Mo", -3.12, -15.6, -3.11], ["Mo", -1.57, -14.05, -4.69], ["Mo", 0.0, -15.58, -3.11], ["Mo", -15.6, -9.35, -6.24], ["Mo", -14.02, -7.81, -7.8], ["Mo", -14.06, -10.92, -4.69], ["Mo", -12.47, -9.37, -6.24], ["Mo", -10.92, -7.77, -7.8], ["Mo", -12.47, -12.48, -3.15], ["Mo", -10.93, -10.91, -4.65], ["Mo", -7.79, -7.79, -7.8], ["Mo", -6.25, -6.24, -9.36], ["Mo", -12.47, -15.62, 0.01], ["Mo", -10.94, -14.03, -1.55], ["Mo", -9.37, -12.49, -3.1], ["Mo", -7.79, -10.92, -4.68], ["Mo", -6.26, -9.36, -6.24], ["Mo", -4.66, -7.8, -7.82], ["Mo", -3.14, -6.25, -9.36], ["Mo", -10.93, -17.15, 1.58], ["Mo", -9.35, -15.6, -0.01], ["Mo", -7.8, -14.03, -1.55], ["Mo", -6.25, -12.48, -3.13], ["Mo", -4.67, -10.92, -4.69], ["Mo", -3.13, -9.36, -6.24], ["Mo", -7.81, -17.17, 1.56], ["Mo", -6.23, -15.6, 0.01], ["Mo", -4.68, -14.04, -1.57], ["Mo", -3.11, -12.47, -3.11], ["Mo", -1.57, -10.9, -4.68], ["Mo", -3.11, -15.61, 0.0], ["Mo", -1.57, -14.06, -1.56], ["Mo", 0.0, -15.58, 0.0], ["Mo", -14.04, -7.79, -4.67], ["Mo", -12.5, -6.24, -6.24], ["Mo", -14.05, -10.92, -1.56], ["Mo", -12.5, -9.36, -3.11], ["Mo", -10.93, -7.8, -4.68], ["Mo", -9.38, -6.25, -6.24], ["Mo", -12.46, -12.45, -0.01], ["Mo", -10.91, -10.92, -1.55], ["Mo", -9.37, -9.36, -3.14], ["Mo", -7.8, -7.8, -4.67], ["Mo", -6.25, -6.24, -6.24], ["Mo", -4.68, -4.69, -7.8], ["Mo", -12.46, -15.61, 3.14], ["Mo", -10.94, -14.05, 1.56], ["Mo", -9.36, -12.48, 0.01], ["Mo", -7.8, -10.92, -1.56], ["Mo", -6.24, -9.36, -3.11], ["Mo", -4.68, -7.81, -4.7], ["Mo", -3.12, -6.23, -6.21], ["Mo", -9.35, -15.59, 3.12], ["Mo", -7.82, -14.03, 1.56], ["Mo", -6.25, -12.48, -0.01], ["Mo", -4.68, -10.93, -1.57], ["Mo", -3.12, -9.35, -3.13], ["Mo", -1.54, -7.8, -4.7], ["Mo", -4.69, -14.04, 1.54], ["Mo", -3.12, -12.48, 0.02], ["Mo", -1.58, -10.91, -1.56], ["Mo", -0.01, -9.38, -3.11], ["Mo", -1.55, -14.05, 1.56], ["Mo", 1.58, -14.04, 1.59], ["Mo", -15.61, -6.25, -3.15], ["Mo", -12.48, -6.23, -3.12], ["Mo", -10.92, -7.8, -1.58], ["Mo", -9.36, -6.23, -3.11], ["Mo", -7.8, -4.68, -4.69], ["Mo", -12.47, -12.46, 3.11], ["Mo", -10.9, -10.94, 1.58], ["Mo", -9.36, -9.36, 0.0], ["Mo", -7.81, -7.8, -1.56], ["Mo", -6.24, -6.24, -3.12], ["Mo", -4.68, -4.68, -4.69], ["Mo", -10.94, -14.03, 4.67], ["Mo", -9.34, -12.48, 3.13], ["Mo", -7.79, -10.92, 1.56], ["Mo", -6.24, -9.36, 0.01], ["Mo", -4.7, -7.82, -1.57], ["Mo", -1.56, -4.66, -4.69], ["Mo", -9.35, -15.6, 6.24], ["Mo", -7.82, -14.05, 4.68], ["Mo", -6.22, -12.49, 3.13], ["Mo", -4.68, -10.91, 1.54], ["Mo", -3.12, -9.35, -0.01], ["Mo", -1.53, -7.8, -1.56], ["Mo", -4.67, -14.05, 4.69], ["Mo", -1.56, -10.91, 1.56], ["Mo", 0.01, -9.38, 0.01], ["Mo", -1.53, -14.04, 4.69], ["Mo", -0.01, -12.48, 3.1], ["Mo", 1.57, -10.92, 1.58], ["Mo", -14.06, -4.68, -1.55], ["Mo", -14.08, -7.78, 1.55], ["Mo", -12.47, -6.23, 0.01], ["Mo", -10.93, -4.69, -1.55], ["Mo", -10.91, -7.78, 1.55], ["Mo", -9.36, -6.24, 0.02], ["Mo", -7.81, -4.7, -1.57], ["Mo", -6.26, -3.1, -3.12], ["Mo", -9.37, -9.34, 3.12], ["Mo", -7.8, -7.82, 1.54], ["Mo", -6.23, -6.24, 0.01], ["Mo", -4.7, -4.67, -1.57], ["Mo", -3.12, -3.14, -3.13], ["Mo", -10.93, -14.04, 7.79], ["Mo", -9.34, -12.49, 6.27], ["Mo", -7.83, -10.93, 4.66], ["Mo", -6.24, -9.34, 3.14], ["Mo", -4.68, -7.81, 1.56], ["Mo", -1.54, -4.65, -1.56], ["Mo", -7.8, -14.06, 7.8], ["Mo", -4.68, -10.92, 4.67], ["Mo", -3.13, -9.39, 3.11], ["Mo", -1.55, -7.8, 1.58], ["Mo", -0.03, -6.24, 0.0], ["Mo", -3.14, -12.49, 6.23], ["Mo", -1.55, -10.9, 4.68], ["Mo", -0.01, -9.37, 3.11], ["Mo", -0.02, -12.48, 6.24], ["Mo", 1.58, -10.92, 4.69], ["Mo", -14.04, -4.68, 1.56], ["Mo", -12.46, -6.25, 3.12], ["Mo", -10.93, -4.67, 1.56], ["Mo", -9.36, -3.1, -0.01], ["Mo", -12.48, -9.35, 6.24], ["Mo", -10.94, -7.82, 4.69], ["Mo", -7.81, -4.67, 1.54], ["Mo", -6.25, -3.12, 0.0], ["Mo", -10.94, -10.93, 7.77], ["Mo", -9.34, -9.35, 6.24], ["Mo", -7.79, -7.82, 4.68], ["Mo", -4.67, -4.67, 1.56], ["Mo", -3.14, -3.14, 0.01], ["Mo", -7.82, -10.93, 7.81], ["Mo", -4.65, -7.8, 4.69], ["Mo", -3.15, -6.25, 3.11], ["Mo", -1.54, -4.68, 1.57], ["Mo", -0.01, -3.14, 0.0], ["Mo", -0.01, -6.23, 3.1], ["Mo", -12.49, -3.11, 3.12], ["Mo", -12.48, -6.24, 6.23], ["Mo", -10.95, -4.67, 4.67], ["Mo", -9.37, -3.13, 3.12], ["Mo", -7.8, -1.57, 1.57], ["Mo", -7.8, -4.65, 4.69], ["Mo", -6.25, -3.14, 3.13], ["Mo", -4.68, -1.55, 1.56], ["Mo", -0.01, -0.01, 0.0]]}, "notes_on_the_results": {"doubts": ["In r²SCAN a higher range of η moves the value by over 20%."]}, "run_times": ["relaxations with the learned potential PET-MAD, and not DFT, 4 runs (200 atoms): 14 to 42 s each on 4 vCPUs (AMD EPYC, Intel Xeon).", "PBEsol relaxation, in VASP, 8 runs (200 atoms): 410 to 2,125 s each on 32 vCPUs (AMD EPYC).", "r²SCAN single point with optical matrix elements, in VASP, 6 runs (200 atoms): 2,181 to 5,328 s each on 32 vCPUs (AMD EPYC, Intel Xeon).", "PBEsol single point with optical matrix elements, in VASP, 6 runs (200 atoms): 1,168 to 3,622 s each on 32 vCPUs (AMD EPYC).", "LDA single point with optical matrix elements, in VASP, 6 runs (200 atoms): 1,130 to 3,517 s each on 32 vCPUs (AMD EPYC, Intel Xeon)."]}